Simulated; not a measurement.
{"formula": "Pd4Pt3P2", "space_group": "P-1", "property": "electric field gradients and quadrupole couplings", "method": {"name": "r²SCAN", "program": "dft", "known_error": "In our tests on 74 crystals, 83 quadrupole couplings of various elements lay typically 10% from the measured ones, and within 25% four times in five, though small ones can be far off."}, "notes": ["The gradients are for atoms at rest. Vzz is the tensor's principal value of largest size. A site's number counts its element's sites in the structure's order.", "Spin–orbit coupling is left out, which can move the gradients at and beside Pt. In our tests it moved some heavy elements' by next to nothing, and Bi's in Bi₂Se₃ by over half."], "caution": "Some of these results are doubtful; see the notes after them.", "structure": {"cell": {"a": 4.432, "b": 4.556, "c": 7.621, "alpha": 98.83, "beta": 103.77, "gamma": 105.84}, "sites": [["Pd", "2i", 0.25, 0.2152, 0.4598], ["Pd", "2i", 0.3431, 0.7527, 0.7797], ["Pt", "1a", 0, 0, 0], ["Pt", "2i", 0.2591, 0.6206, 0.1958], ["P", "2i", 0.1694, 0.2012, 0.7511]], "relaxed_in": "r²SCAN", "starting_structure": "a calculated one from the Alexandria database"}, "values": {"sites": {"Pd1": {"Vzz_1e21_V_per_m2": null}, "Pd2": {"Vzz_1e21_V_per_m2": null}, "Pt1": {"Vzz_1e21_V_per_m2": null}, "Pt2": {"Vzz_1e21_V_per_m2": null}, "P": {"Vzz_1e21_V_per_m2": 0.98, "asymmetry": 0.56, "Vzz_axis": "at 61° to its shortest bond (to Pd)"}}}, "ground_state": {"method": "r²SCAN", "program": "dft", "energy_above_hull_meV_per_atom": 38, "magnetic_order": "none"}, "notes_on_the_results": {"notes": ["In 10²¹ V/m², Vzz comes out as +4.75 (asymmetry 0.49) at Pd1, +4.75 (asymmetry 0.33) at Pd2, +8.68 (asymmetry 0.90) at Pt1 and −9.28 (asymmetry 0.71) at Pt2. That isn't given as a value, since it's what is left of large parts that cancel, on which our codes have disagreed.", "By Löwdin's projections, P's p orbital along the axis of Vzz holds 1.15 electrons, and the two across it 1.18 each on average. These counts move charge from anions to cations, so they compare only between sites with like neighbours, and to about 0.03 electron. In our tests an imbalance of under 0.2 electron followed the gradient poorly.", "Where the asymmetry is near 1, Vzz's sign and axis say little."]}, "run_times": {"this_property": ["r²SCAN single point with electric field gradients, 2 runs (9 atoms): 33 s (1,428 k-points) and 75 s (3,024 k-points) on 16 vCPUs (AMD EPYC).", "r²SCAN single point (9 atoms, 726 k-points): 30 s on 16 vCPUs (AMD EPYC).", "Together these used 37 vCPU-minutes."]}}